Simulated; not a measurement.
{"formula": "LiBaNdS3", "space_group": "Pnma", "property": "band gap", "method": {"name": "HSE06, without phonons or spin–orbit coupling", "program": "our DFT code", "known_error": "In our tests on six semiconductors with 4f electrons in the core, HSE06's gap was narrower than the measured one, mostly an edge of absorption, by 0.35 eV on average and by up to 0.6."}, "notes": ["Real 4f levels can lie within the gap, and absorb light below it.", "The remaining notes are on the crystal's structure and ground state.", "Nd is calculated as trivalent, with its 4f electrons held in the core, so their moment and levels are left out. Its PAW file is pslibrary's, regenerated with an added f projector that was set by agreement with VASP."], "structure": {"cell": {"a": 10.694, "b": 4.163, "c": 13.387}, "sites": [["Li", "4c", 0.2355, 0.25, 0.2221], ["Ba", "4c", 0.2781, 0.25, 0.4962], ["Nd", "4c", 0.0134, 0.25, 0.7363], ["S", "4c", 0.0487, 0.25, 0.1239], ["S", "4c", 0.2587, 0.25, 0.8188], ["S", "4c", 0.4084, 0.25, 0.1091]], "relaxed_in": "r²SCAN+rVV10", "starting_structure": "a calculated one from the Open Quantum Materials Database"}, "values": {"band_gap_eV": 2.7, "gap_type": "direct", "valence_top_at": "Γ", "conduction_bottom_at": "Γ", "least_direct_gap_eV": 2.7}, "ground_state": {"method": "r²SCAN+rVV10", "program": "our DFT code", "energy_above_hull_meV_per_atom": 0, "band_gap_eV": 2.15, "magnetic_order_without_4f_moments": "none"}, "run_times": {"this_property": ["Our DFT code, HSE06 single point with band energies (24 atoms, 24 k-points, bands at 3 k-points): 4.8 min on 32 vCPUs (Intel Xeon)."]}}